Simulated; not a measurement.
{"formula": "Pr2AuP3", "space_group": "Pnma", "property": "surface energy and work function", "of": {"face": "(1 0 1)", "termination": "P, with half a plane of P at 0.42 Å and Pr at 1.22 Å beneath it as cut"}, "method": {"name": "r²SCAN on a slab", "program": "our DFT code"}, "notes": ["The cut isn't flat, but goes round some atoms.", "The slab is bare and stoichiometric. A learned potential (PET-OMat) chose its cut and starting positions, from which r²SCAN relaxed it.", "The values leave out spin–orbit coupling.", "The remaining notes are on the crystal's structure and ground state.", "Pr is calculated as trivalent, with its 4f electrons held in the core, so their moment and levels are left out. Its PAW file is pslibrary's, regenerated with an added f projector that was set by agreement with VASP.", "The ground state's values with spin–orbit coupling are our DFT code's without it, plus the changes that VASP finds in r²SCAN, since our DFT code can't add it with our PAW files that hold 4f electrons in the core."], "caution": "Some of these results are doubtful; see the notes after them.", "values": {"surface_energy_J_per_m2": null, "work_function_eV": null}, "structure": {"cell": {"a": 7.793, "b": 4.217, "c": 16.391}, "sites": [["Pr", "4c", 0.0917, 0.25, 0.2064], ["Pr", "4c", 0.2356, 0.25, 0.4791], ["Au", "4c", -0.0034, 0.25, 0.6433], ["P", "4c", 0.036, 0.25, 0.9048], ["P", "4c", 0.2031, 0.25, 0.7975], ["P", "4c", 0.3857, 0.25, 0.0918]], "relaxed_in": "r²SCAN", "starting_structure": "a measured one from the Crystallography Open Database", "slab": {"atoms": 48, "thickness_A": 14.1, "surface_cell": {"a": 4.22, "b": 18.15, "gamma": 90.0}}}, "ground_state": {"method": "r²SCAN", "program": "our DFT code", "energy_above_hull_meV_per_atom": 40, "magnetic_order_without_4f_moments": "none"}, "notes_on_the_results": {"notes": ["More than 3.5 Å below the face, neighbouring atoms move 0.5 Å against each other as the slab relaxes, so it may no longer be a piece of this crystal. So its figures are unreliable, and none is given as a value.", "The cut breaks 18.3 Pr–P (2.96 to 3.12 Å) bonds per nm², besides 2.6 Au–P (3.00 Å) contacts, for the two new faces together."], "on_the_method": {"known_error": "None applies, since it gives no value."}}, "run_times": {"this_property": ["The learned potential PET-OMat, first guess at the structure, which DFT may not use (24 atoms): 12 s on 4 vCPUs (AMD EPYC).", "The learned potential PET-OMat, screening and relaxations of candidate slabs, 5 runs: from 59 s (at most 112 atoms, 1 face) to 6.9 min (at most 112 atoms, 13 faces) on 16 vCPUs, summing to 13 min.", "Our DFT code, r²SCAN relaxation in a fixed cell, 5 runs (cell with vacuum): from 43 s (24 atoms, 45 k-points, 8 steps) to 3.3 min (48 atoms, 27 k-points, 7 steps) on 16 vCPUs (Intel Xeon), summing to 7.5 min.", "Our DFT code, r²SCAN single point, 8 runs: from 32 s (24 atoms, 91 k-points, cell with vacuum) to 1.8 min (48 atoms, 52 k-points, cell with vacuum) on 16 vCPUs (Intel Xeon), summing to 8.6 min.", "Together these used 7.7 vCPU-hours.", "These runs were for 5 cuts of its faces together."]}}